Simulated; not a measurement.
{"formula": "Sc2Ag2Ga3", "space_group": "Cmcm", "property": "electric field gradients and quadrupole couplings", "method": {"name": "r²SCAN", "program": "dft", "known_error": "In our tests on 74 crystals, 83 quadrupole couplings of various elements lay typically 10% from the measured ones, and within 25% four times in five, though small ones can be far off."}, "notes": ["The gradients are for atoms at rest. Vzz is the tensor's principal value of largest size. A coupling is the size of eQVzz/h, for the isotope's tabulated quadrupole moment Q (Stone, IAEA, INDC(NDS)-0833, 2021). A site's number counts its element's sites in the structure's order."], "caution": "Some of these results are doubtful; see the notes after them.", "values": {"sites": {"Sc1": {"Vzz_1e21_V_per_m2": 0.49, "asymmetry": 0.2, "isotope": "45Sc", "quadrupole_coupling_size_MHz": 2.62, "highest_NQR_line_MHz": 0.559}, "Sc2": {"Vzz_1e21_V_per_m2": 1.57, "asymmetry": 0.65, "isotope": "45Sc", "quadrupole_coupling_size_MHz": 8.37, "highest_NQR_line_MHz": 1.71}, "Ag": {"Vzz_1e21_V_per_m2": -6.76, "asymmetry": 0.78}, "Ga1": {"Vzz_1e21_V_per_m2": 2.13, "asymmetry": 0.38, "Vzz_axis": "along c", "isotope": "69Ga", "quadrupole_coupling_size_MHz": 8.79, "highest_NQR_line_MHz": 4.5}, "Ga2": {"Vzz_1e21_V_per_m2": -3.33, "asymmetry": 0.52, "Vzz_axis": "towards a neighbouring Ga", "isotope": "69Ga", "quadrupole_coupling_size_MHz": 13.8, "highest_NQR_line_MHz": 7.18}}}, "structure": {"cell": {"a": 3.937, "b": 18.387, "c": 7.21}, "sites": [["Sc", "4c", 0, 0.0537, 0.25], ["Sc", "4c", 0, 0.8486, 0.25], ["Ag", "8f", 0, 0.3155, 0.5536], ["Ga", "4c", 0, 0.2318, 0.25], ["Ga", "8f", 0, 0.4434, 0.079]], "relaxed_in": "r²SCAN", "starting_structure": "a calculated one from the Alexandria database"}, "ground_state": {"method": "r²SCAN", "program": "dft", "energy_above_hull_meV_per_atom": 86, "magnetic_order": "none"}, "notes_on_the_results": {"notes": ["By Löwdin's projections, Ga1's p orbital along the axis of Vzz holds 0.94 electrons, and the two across it 0.97 each on average; Ga2's p orbital along the axis of Vzz holds 0.88 electrons, and the two across it 0.90 each on average. These counts move charge from anions to cations, so they compare only between sites with like neighbours, and to about 0.03 electron. In our tests an imbalance of under 0.2 electron followed the gradient poorly.", "At Sc1, Sc2 and Ag, a coarser mesh of k-points may change the gradient by up to a quarter, or by 0.04 × 10²¹ V/m² where it is small."]}, "run_times": {"this_property": ["r²SCAN single point with electric field gradients, 2 runs (14 atoms): 21 s (360 k-points) and 33 s (864 k-points) on 16 vCPUs (Intel Xeon).", "r²SCAN single point (14 atoms, 360 k-points): 25 s on 16 vCPUs (Intel Xeon).", "Together these used 21 vCPU-minutes."]}}